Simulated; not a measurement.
{"formula": "BaLaRh2Sb2", "space_group": "P-3m1", "property": "magnetic ground state among collinear orders", "method": {"name": "r²SCAN+rVV10", "program": "dft", "known_error": "On metals with no moment on V to Ni or in an f shell in our tests, it told rightly whether a magnet has a net moment or is an antiferromagnet in 4 of 7, gave moments to 7 of 18 that have no magnetic order, and made weak magnets' moments several times too large. Its competing phases and elements may have used any of our builds. Put on one zero, their energies agreed within 0.13 meV per atom in nine of ten, but about one magnetic run in fifty ended in another state."}, "notes": ["The moments are spins alone, and a site's is that within a sphere whose radius is about 0.4 of its atom's shortest bond.", "The values with spin–orbit coupling rest on a further run, with no atom moved and the spins started along c. All the others leave it out."], "caution": "Some of these results are doubtful; see the notes after them.", "structure": {"cell": {"a": 4.492, "c": 9.211}, "sites": [["Ba", "1a", 0, 0, 0], ["La", "1b", 0, 0, 0.5], ["Rh", "2d", "1/3", "2/3", 0.2804], ["Sb", "2d", "1/3", "2/3", 0.7365]], "relaxed_in": "r²SCAN+rVV10", "starting_structure": "a calculated one from the Alexandria database"}, "values": {"magnetic_order": "antiferromagnetic", "kind_of_order_is_decided_in_this_method": true, "net_moment_μB_per_formula_unit": 0.0, "site_moments_μB": {"Rh": [0.27, -0.27], "Sb": [0.05, -0.05]}, "with_spin_orbit": {"sizes_of_spin_moments_μB": {"Rh": 0.23}}, "without_it_on_the_same_k_points": {"sizes_of_spin_moments_μB": {"Rh": 0.24}}, "list_of_orders": [{"order": "the ground state's order (spins opposed in none of the Rh–Rh pairs at 4.82 Å and all at 5.80 Å)", "energy_meV_per_magnetic_atom": -5.6}, {"order": "spins opposed in all of the Rh–Rh pairs at 4.82 Å and all at 5.80 Å", "energy_meV_per_magnetic_atom": -1.2}, {"order": "spins opposed in all of the Rh–Rh pairs at 4.82 Å and none at 5.80 Å", "energy_meV_per_magnetic_atom": -1.0}, {"order": "parallel spins", "energy_meV_per_magnetic_atom": 0}]}, "ground_state": {"method": "r²SCAN+rVV10", "program": "dft", "energy_above_hull_meV_per_atom": 95}, "notes_on_the_results": {"notes": ["By their coarse meshes of k-points, the list's energies can be several meV off.", "Spins are parallel out to 4.81 Å, and opposed in all of the Rh–Rh pairs at 5.78 Å and in none at 6.58 Å. The spins form (001) layers 4.0 to 5.2 Å apart, two up and two down. DFT often gives a metal weak moments that the real one lacks, so this one's may not be real.", "This is the lowest state found from nine collinear starts. The list's distances and energies, per Rh, are from rougher runs with fewer k-points, on the structure relaxed from parallel spins. With the two compared states relaxed and with the full k-points, this state lies 5.0 meV per Rh below parallel spins. The list leaves out the state without moments, which lies at +3.9."]}}